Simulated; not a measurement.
{"property": "capture of carriers at a defect's level", "host": "α-Al₂O₃", "formula": "Al2O3", "space_group": "R-3c", "defect": "Ge on a site of Al next to an interstitial H", "symbol": "Ge_Al–H_i", "level": "(+2/+1)", "method": "Every value is calculated by DFT, and not measured, in our plane-wave PAW DFT code. Each is under its method's name: the screened hybrid HSE06; DD-r²SCAN, which is r²SCAN with a share of 1/ε∞ = 0.322 of unscreened exact exchange; the middle-range hybrid HISS; or plain r²SCAN, whose gap is too narrow. The cell has 190 sites, on r²SCAN's lattice, with one mean-value k-point and smooth cutoffs centred on 510 eV (HSE06 and HISS) and 540 eV (DD-r²SCAN and r²SCAN). Each charge's start came from a search of many sites, shapes and spins in r²SCAN and HSE06, on an earlier build. HSE06 relaxed those starts. To find two states that a downhill path joins, one charge's structure is then given the other charge and relaxed. Each method relaxed both states at those spins, and followed each along the line through the minima, with closed shells kept unpolarised. Lower electronic states were searched for at both minima's structures, and not at the other points. The points take a looser SCF tolerance than the default, which moved a test's energy by under 0.2 meV. Where the carrier leaves its orbital on the defect, the difference of the two curves is extended as a straight line. Levels have Kumagai and Oba's correction (Phys. Rev. B 89, 195205), and count from that method's own band edges. The ions beyond the cell are added, as a second vibration that a point charge displaces, to the relaxation energies, Huang–Rhys factors, light, barriers and cross-sections. Cross-sections follow Alkauskas, Yan and Van de Walle (Phys. Rev. B 90, 075202), on each method's anharmonic curves. All take HSE06's electron–phonon coupling with the bands within 26 meV of the edge, uncorrected for the cell's charge, and a point charge's Sommerfeld factor at HSE06's harmonic mean mass. That analysis is by our own code. There is no spin–orbit coupling, dispersion term, vibrational entropy or narrowing of the gap by vibrations.", "lab_check": {"result": "This kind missed most of the marks that were set before it was compared with measurements. Only its levels passed. The figures are HSE06's, mostly for Si, Ge and GaN, and no gate oxide or silicon nitride was checked.", "levels": "Passed in HSE06 and DD-r²SCAN, and missed in the other two. 55 of 57 were found, and missed by 0.13 eV on average (10% of the gap), and by up to 0.67. DD-r²SCAN's missed by 0.13, HISS's by 0.18 and r²SCAN's by 0.28. Differences within a host missed by 0.14 eV, which is 90% of their mean size, though those over 0.2 eV had the right sign in 93% of pairs. The only three in oxides (Ga₂O₃ and ZnO) were all about 0.4 eV too shallow (34 to 71% of their depth). HSE06's gaps of GaN and AlN are 8% too narrow, and the other hybrids' 5 to 16% too wide. Oxides' gaps may be further off.", "relaxation_energies": "Missed. 20 were too large by 0.17 eV on average (53% of the measured mean), as an offset and not a factor, and the other hybrids' were larger still. In GaN about 0.07 eV of that comes from how the measured ones are defined. Changes within a host were good to 28%, and those over 0.1 eV had the right sign in 96% of pairs. Ten phonon energies were 37% too low, largely as they leave out the ions beyond the cell.", "light": "Missed. All 16 energies were too low, by 0.45 eV on average (17%; DD-r²SCAN's missed by 12% and HISS's by 11%) and by up to 1.3 in ZnO, though changes over 0.2 eV within a host all had the right sign. Ten widths in GaN were within 11% on average, but their order was unreliable.", "cross_sections": "Missed badly. 30 of 44 got a value. The 16 that release under three times their relaxation energy were off by a median factor of 10, and by up to 10⁵. The other 14 were off by a median factor of about 6,000, and by up to 10¹⁰ or more, nearly all too low, as were all 7 at attractive centres.", "barriers": "Missed. The cross-sections' own had a value for only 11, which missed by 0.02 eV on average, or as much as their size. Of the 16 classical barriers on the curves, 8 were under 0.1 eV, and the rest were 0.12 to 2.3 eV. So a high barrier or a small cross-section here doesn't show that the real capture is slow."}, "known_error": "A random sample, of 69 levels of 25 defects, was repeated in HSE06 in a cell about twice as large, at one k-point. In gaps over 2 eV the levels moved by 0.3% of the gap on average, the relaxation energies by 1.5% of their mean and the barriers by 5% of theirs. In narrower gaps those were 1.3%, 7% and 27%, the last mostly in a few cases. Cross-sections typically moved under twofold, but at worst by over 10⁵ (in Ge). By the later, fuller set of those repeats, about one in nine distances between the minima, and one in seven Huang–Rhys factors, moved by 10% or more. Searching 26 crossings in all coordinates changed their barriers by about 20% of their mean, and lowered 5 by over 0.1 eV. In a small cell, VASP's HSE06 repeated 172 sums of the two relaxation energies to 0.3% of their mean in the wider gaps, and to 0.5% in the narrower. In one more it ended in another electronic state, and was 55% higher. A barrier that rests on an extended curve is rough. Searching 61 defects again, with three times the random moves, found a lower state at 7 of their 183 stable charges (4%).", "definitions": "Q is the mass-weighted distance along the straight line from the higher charge's minimum (x = 0) to the lower's (x = 1). A charge's relaxation energy is its energy at the other's structure above its own minimum. Its phonon energy is from the cell's curvature along Q about that minimum, and its Huang–Rhys factor counts the phonons in its relaxation. A barrier on the curves is the least classical energy at which the two states meet, with the carrier at its band's edge. Tunnelling or a crossing off the line can make a real activation energy far lower, and a repulsive centre's field adds to it. Marcus's is (released − λ)²/4λ, for the mean relaxation energy λ, where the two are within twofold. A capture is inverted if it releases more than the final charge's relaxation energy. Light's energies are vertical ones, between the level and that band's edge. They're given where they lie in the gap and both charges keep the carrier on the defect, and don't show that it glows. A width is at half height, for a Gaussian. It takes one vibration along the line for all those in the cell, and so is narrower than they would give wherever soft and stiff ones both take part. A cross-section is for direct capture by many phonons alone, into one final structure, and is the coefficient over √(3kT/m), with the density-of-states mass. It leaves out capture through excited or hydrogen-like states, other vibrations, Auger capture and light, so a real one can be far larger. The carrier is taken to be in its band, though many oxides trap holes by themselves. A host's atom between the sites, with an empty site beside it, has sometimes just swung aside by about 1 Å, with its bonds whole. A small v is a vacancy.", "notes_with_values_in_HSE06_unless_they_name_another_method": ["Some of these results are doubtful; see the notes after them."], "band_gap_eV": {"HSE06": 8.11, "DD-r²SCAN": 10.15, "HISS": 9.45, "r²SCAN": 7.15}, "level_above_valence_band_eV": {"HSE06": 5.49, "DD-r²SCAN": 6.75, "HISS": 6.32, "r²SCAN": 4.63}, "distance_between_the_minima_u½Å": {"HSE06": 1.96, "DD-r²SCAN": 2.04, "HISS": 2.01, "r²SCAN": 1.97}, "longest_move_of_an_atom_Å": {"HSE06": 0.18, "DD-r²SCAN": 0.21, "HISS": 0.19, "r²SCAN": 0.19}, "part_of_each_relaxation_energy_from_ions_beyond_the_cell_eV": 0.39, "states": [{"charge": 2, "net_spin_μB": 0, "structure_in_HSE06": "One H lies between the sites, with 1 O at 0.98 Å. One Ge lies on a 6-fold site of Al, with 6 O at 1.83 to 1.98 Å. Those two atoms are 2.72 Å apart.", "relaxation_energy_eV": {"HSE06": 2.05, "DD-r²SCAN": 2.27, "HISS": 2.25, "r²SCAN": 1.99}, "phonon_energy_meV": {"HSE06": 64, "DD-r²SCAN": 66, "HISS": 66, "r²SCAN": 63}, "Huang_Rhys_factor": {"HSE06": 29.0, "DD-r²SCAN": 32.0, "HISS": 32.0, "r²SCAN": 29.0}}, {"charge": 1, "net_spin_μB": 1, "structure_in_HSE06": "One H lies between the sites, with 1 O at 0.99 Å. One Ge lies on a 6-fold site of Al, with 6 O at 1.92 to 2.18 Å. Those two atoms are 2.67 Å apart.", "relaxation_is_a_rough_one_from_an_extended_curve_in": "r²SCAN", "relaxation_energy_eV": {"HSE06": 2.01, "DD-r²SCAN": 2.25, "HISS": 2.28, "r²SCAN": 1.99}, "phonon_energy_meV": {"HSE06": 60, "DD-r²SCAN": 61, "HISS": 61, "r²SCAN": 58}, "Huang_Rhys_factor": {"HSE06": 31.0, "DD-r²SCAN": 34.0, "HISS": 34.0, "r²SCAN": 31.0}}], "electron_capture": {"reaction": "Ge_Al–H_i(+2) + e⁻ → Ge_Al–H_i(+1)", "centre": "attractive", "energy_released_eV": {"HSE06": 2.63, "DD-r²SCAN": 3.4, "HISS": 3.12, "r²SCAN": 2.53}, "barrier_rests_on_an_extended_curve_in": "HSE06, DD-r²SCAN, HISS and r²SCAN", "barrier_on_the_curves_eV": {"HSE06": 0.07, "r²SCAN": 0.04}, "Marcus's_barrier_eV": {"HSE06": 0.04, "DD-r²SCAN": 0.14, "HISS": 0.08, "r²SCAN": 0.04}, "emitted_light_eV": {"HSE06": 0.62, "DD-r²SCAN": 1.14, "HISS": 0.84}, "its_width_at_0_K_eV": {"DD-r²SCAN": 0.85}, "absorbed_light_that_frees_the_carrier_eV": {"HSE06": 4.67, "DD-r²SCAN": 5.67, "HISS": 5.37, "r²SCAN": 4.52}, "doubts_on_the_cross_section": "A value over 1.1e-13 cm² passes what s-wave scattering allows at 300 K, so it only shows that the capture is very fast.", "direct_multiphonon_cross_section_at_300_K_cm²": {"HSE06": 7.3e-13, "DD-r²SCAN": 7.1e-14, "HISS": 3.9e-13, "r²SCAN": 1.1e-12}, "its_range_among_the_hybrids_in_decades": 1.0, "in_HSE06": {"coupling_eV_per_u½Å": 0.19, "coupling_taken_at": "Ge_Al–H_i(+1)", "Sommerfeld_factor_at_300_K": 20.0, "coefficient_at_300_K_cm³_per_s": 1.4e-05, "cross_section_cm²": {"150 K": 1.3e-12, "450 K": 5.7e-13}, "its_activation_energy_near_300_K_eV": -0.02}}, "hole_capture": {"reaction": "Ge_Al–H_i(+1) + h⁺ → Ge_Al–H_i(+2)", "centre": "repulsive", "energy_released_eV": {"HSE06": 5.49, "DD-r²SCAN": 6.75, "HISS": 6.32, "r²SCAN": 4.63}, "barrier_on_the_curves_eV": {"DD-r²SCAN": "over 2.5", "HISS": "over 2.5"}, "Marcus's_barrier_eV": {"HSE06": 1.48, "DD-r²SCAN": 2.22, "HISS": 1.82, "r²SCAN": 0.87}, "emitted_light_eV": {"HSE06": 3.44, "DD-r²SCAN": 4.48, "HISS": 4.08, "r²SCAN": 2.63}, "its_width_at_0_K_eV": {"HSE06": 0.85, "DD-r²SCAN": 0.89, "HISS": 0.89, "r²SCAN": 0.83}, "absorbed_light_that_frees_the_carrier_eV": {"HSE06": 7.5, "DD-r²SCAN": 9.0, "HISS": 8.61}, "direct_multiphonon_cross_section_at_300_K_cm²": {"HSE06": "under 1e-24", "DD-r²SCAN": "under 1e-24", "HISS": "under 1e-24", "r²SCAN": "under 1e-24"}, "in_HSE06": {"coupling_eV_per_u½Å": 0.023, "coupling_taken_at": "Ge_Al–H_i(+2)", "Sommerfeld_factor_at_300_K": 0.0013}}, "agreement_between_methods": {"the_level_lies": {"in the gap's upper half": "HSE06, DD-r²SCAN, HISS and r²SCAN"}, "the_lower_barrier_on_the_curves_is": {"the electron's": "HSE06, DD-r²SCAN, HISS and r²SCAN"}, "the_electron's_capture_is": {"inverted": "HSE06, DD-r²SCAN, HISS and r²SCAN"}, "the_hole's_capture_is": {"inverted": "HSE06, DD-r²SCAN, HISS and r²SCAN"}, "range_of_λ_among_the_hybrids_as_percent_of_its_mean": 11}, "atoms_in_HSE06": {"orbital_that_takes_the_carrier": "By Löwdin's projections at x = 0.5 and one k-point, which can make like atoms differ, it has 45% on Ge1 (mostly s), 9% on O5 (mostly p), 9% on O4 (mostly p), 8% on O3 (mostly p), 5% on O7 (mostly p) and 5% on O6 (mostly p), and 1% on the half of the atoms that is furthest from the defect.", "bonds_and_near_distances_that_change_most_Å_from_+2_to_+1": ["O2–Ge1 1.978 → 2.181", "O7–Ge1 1.946 → 2.097", "O5–Ge1 1.853 → 1.999", "O6–Ge1 1.940 → 2.084", "O4–Ge1 1.849 → 1.991", "O4–Al4 2.052 → 1.924"], "columns": "atom | place at x = 0, in Å from the defect's middle | move to x = 1, in Å | moments at x = 0 and 1, in μB | Bader charges likewise", "nearest_atoms": ["H1 | 0.88 1.04 0.00 | -0.09 -0.05 0.00 | 0.00 0.00 | 0.62 0.62", "Ge1 | -0.88 -1.04 0.00 | -0.02 -0.03 0.12 | 0.00 0.36 | 2.59 1.95", "O1 | 0.72 1.64 0.76 | 0.00 -0.02 -0.01 | 0.00 0.00 | -1.55 -1.55", "O2 | -0.13 0.28 -1.27 | 0.03 0.07 -0.07 | 0.00 0.06 | -1.60 -1.63", "O3 | -1.78 -2.41 0.83 | -0.10 -0.14 0.03 | 0.00 0.11 | -1.56 -1.59", "O4 | 0.77 -1.11 0.84 | 0.17 -0.04 0.04 | 0.00 0.12 | -1.57 -1.60", "O5 | -1.60 0.45 0.83 | -0.07 0.16 0.03 | 0.00 0.12 | -1.57 -1.61", "O6 | -0.14 -2.27 -1.31 | 0.03 -0.04 -0.05 | 0.00 0.06 | -1.61 -1.63", "O7 | -2.31 -1.04 -1.31 | -0.06 -0.02 -0.06 | 0.00 0.06 | -1.61 -1.64", "O8 | 2.23 1.82 -1.32 | 0.01 0.01 -0.01 | 0.00 0.00 | -1.72 -1.72", "Al1 | -0.99 1.80 -0.56 | -0.01 -0.01 0.00 | 0.00 0.00 | 2.58 2.58", "Al2 | 1.59 0.28 1.83 | 0.03 0.00 0.00 | 0.00 0.01 | 2.59 2.59", "Al3 | 1.57 3.17 -0.05 | -0.01 -0.02 -0.01 | 0.00 0.00 | 2.59 2.59", "Al4 | 1.51 -2.46 2.19 | 0.02 0.02 -0.01 | 0.00 0.01 | 2.59 2.59"]}, "curves_in_HSE06": {"columns": "x | Q in u½Å | the cell's energy in eV above its own minimum, of Ge_Al–H_i(+2) | of Ge_Al–H_i(+1). Brackets mark a point that the curve leaves out, as one charge's electrons are changing their state there or before it, and a dash one that wasn't obtained.", "points": ["-1.09 | -2.13 | 2.618 | –", "-0.82 | -1.60 | 1.416 | –", "-0.55 | -1.07 | 0.615 | (2.922)", "-0.28 | -0.55 | 0.153 | (2.313)", "0.00 | 0.00 | 0.000 | 1.612", "0.25 | 0.49 | 0.114 | 0.939", "0.50 | 0.98 | 0.442 | 0.418", "0.75 | 1.47 | 0.962 | 0.104", "1.00 | 1.96 | 1.653 | 0.000", "1.29 | 2.53 | 2.644 | 0.134", "1.61 | 3.16 | 3.965 | 0.590", "1.96 | 3.83 | 5.551 | 1.387", "2.33 | 4.56 | 7.448 | 2.583"]}, "host_crystal": {"primitive_cell_Å": ["-4.7596 0.0000 0.0000", "2.3798 -4.1219 0.0000", "-2.3798 1.3740 4.3321"], "supercell_matrix": [[-2, -3, -1], [0, 2, -1], [3, 0, -1]], "nearest_image_Å": 12.7, "means_over_directions_in_r²SCAN": {"optical_permittivity": 3.1, "static_permittivity": 10.1, "mean_longitudinal_optical_phonon_meV": 108}, "masses_of_one_band_and_valley_in_HSE06": {"electron": {"density_of_states": 0.38, "harmonic_mean": 0.38}, "hole": {"density_of_states": 2.1, "harmonic_mean": 0.9}}}, "notes_on_the_results": {"notes_with_values_in_HSE06_unless_they_name_another_method": ["This Ge_Al–H_i(+1) lies 0.32 eV above the lowest that was found at that charge, and so is metastable. The level between the two charges' lowest states is at 5.16 eV from the valence band's edge.", "Ge_Al–H_i(+1) is never the lowest charge (a negative U), by at least 0.58 eV: +2 and 0 are equal at 4.58 eV from the valence band's edge.", "In the search for starts this pair at +2 lay above its separated parts at every Fermi level, so there it isn't bound, and would last only while they can't move."]}, "run_times": ["HSE06 relaxation and search for lower electronic states in our DFT code, 4 runs (191 atoms): 20 to 40 s each on one H100.", "HSE06 in our DFT code: both charges' relaxations, the points of both curves, and the searches for lower electronic states (191 atoms): 161 s on one H100.", "HSE06 relaxation of the perfect supercell, and band edges in the primitive cell, in our DFT code (190 atoms): 22 s on one H200.", "HSE06 electron–phonon couplings with the band edges in our DFT code (191 atoms): 111 s on one H100.", "DD-r²SCAN in our DFT code: both charges' relaxations, the points of both curves, and the searches for lower electronic states (191 atoms): 176 s on one H100.", "DD-r²SCAN relaxation of the perfect supercell, and band edges in the primitive cell, in our DFT code (190 atoms): 14 s on one H200.", "HISS in our DFT code: both charges' relaxations, the points of both curves, and the searches for lower electronic states (191 atoms): 198 s on one H100.", "HISS relaxation of the perfect supercell, and band edges in the primitive cell, in our DFT code (190 atoms): 28 s on one H200.", "r²SCAN in our DFT code: both charges' relaxations, the points of both curves, and the searches for lower electronic states (191 atoms): 634 s on 32 vCPUs (AMD EPYC 9755).", "r²SCAN relaxation of the perfect supercell, and band edges in the primitive cell, in our DFT code (190 atoms): 12 s on 32 vCPUs (AMD EPYC)."]}